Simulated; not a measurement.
{"formula": "La5As2O10Cl", "space_group": "C2/m", "property": "refractive index and optical absorption", "method": {"name": "r²SCAN by independent particles, moved to HSE06's gap, without excitons, local fields, phonons or spin–orbit coupling", "program": "dft", "known_error": "In our tests on 54 crystals with direct gaps over 1.2 eV, it missed the refractive index measured below the gap by 3% on average, while Abbe numbers were about a quarter too high, and absorption near the edge was often only half the measured."}, "notes": ["r²SCAN misplaces the f levels of La, so the transitions from or to them are unreliable.", "The remaining notes are on the crystal's structure and ground state.", "The gap in r²SCAN is typically 20 to 30% too narrow, by our tests."], "values": {"refractive_index_at_long_wavelengths": 1.99, "electronic_permittivity": 3.95, "refractive_index_at_589_nm": 2.03, "refractive_index_at_589_nm_by_polarisation": {"at 5° from c": 1.99, "along b": 2.04, "nearly perpendicular to the bc plane": 2.06}, "birefringence_at_long_wavelengths": 0.065, "birefringence_at_589_nm": 0.07, "abbe_number": 34, "onset_of_direct_absorption_at_1_per_μm_eV": 4.64, "onset_above_band_gap_eV": 0.1, "onset_of_direct_absorption_at_10_per_μm_eV": 5.1, "direct_absorption_at_589_nm_per_μm": 0, "efficiency_of_an_ideal_solar_cell_0.5_μm_thick_by_direct_absorption_percent": 0.0}, "structure": {"cell": {"a": 12.773, "b": 5.76, "c": 9.264, "beta": 117.41}, "sites": [["La", "2a", 0, 0, 0], ["La", "4i", 0.2489, 0, 0.8649], ["La", "4i", 0.5014, 0, 0.2938], ["As", "4i", 0.2167, 0, 0.3879], ["O", "4i", 0.3541, 0, 0.3856], ["O", "8j", 0.1204, 0.2546, 0.917], ["O", "8j", 0.1423, 0.2319, 0.2487], ["Cl", "2c", 0, 0, 0.5]], "relaxed_in": "r²SCAN", "starting_structure": "a guess, made by putting other elements into another crystal's structure, and relaxing or resizing it with learned potentials"}, "ground_state": {"method": "r²SCAN", "program": "dft", "energy_above_hull_meV_per_atom": 0, "magnetic_order": "none"}, "notes_on_the_results": {"notes": ["Every transition is moved up by 0.86 eV, which makes the least direct gap 4.58 eV, as in HSE06. The band gap in HSE06 is 4.54 eV, and without phonons nothing is absorbed between the two.", "The transition across r²SCAN's least direct gap, at Γ, is weak: its Kane energy 2|p|²/m is 0.49 eV, as a mean over polarisations. The first transition at that point whose mean Kane energy is 1 eV or more lies 0.52 eV higher.", "Some polarisation reaches 1 per μm at 4.59 eV, and at 4.84 eV all of them do, a spread of 0.26 eV. The first polarisation lies at 13° from c and the last along a, 74° apart.", "Up to 12 eV, the mean ε₂, smoothed by 0.1 eV, has a peak of 5.7 at 10.4 eV.", "The onsets share the error of HSE06's gap. In our tests on crystals other than halides to which it gave 4 to 6 eV, HSE06 missed 14 measured band gaps by 0.4 eV on average, nearly always too narrow, and 28 edges of absorption by as much, either way."]}, "run_times": {"this_property": ["HSE06 single point with band energies (18 atoms, 24 k-points, bands at 4 k-points): 39 s on 16 vCPUs (Intel Xeon).", "r²SCAN single point with independent-particle optics (18 atoms, 60 k-points, 198 bands, k·p interpolation between the k-points): 2.1 min on 4 vCPUs (Intel Xeon).", "r²SCAN single point with independent-particle optics (18 atoms, 60 k-points, 1 k-point for the optics, 94 empty bands): 43 s on 4 vCPUs (Intel Xeon).", "Together these used 22 vCPU-minutes."]}}